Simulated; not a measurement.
{"formula": "LiZn(CO3)(OH)", "space_group": "Pmn2_1", "property": "point defect", "of": {"defect": "Li on Zn's site"}, "method": {"name": "DD-RSH-CAM supercell at one k-point, with the atoms held where r²SCAN left them after a search in PBEsol, and corrected for its size", "program": "VASP 6.6.1, with our DFT code for the band gap and the permittivities, and pydefect 0.10.1 for the correction"}, "notes": ["Charges from +1 to −1 were calculated, in a supercell of 96 atoms whose images lie 10.6 Å apart. There, at one mean-value k-point, away from Γ, VASP relaxed eight defect structures with PBEsol, and then, with r²SCAN, the best at each charge that the defect held. A relaxation stops, often at its first step in the second functional, once it is predicted to gain under 4 meV more in the first or 8 meV in the second, and that gain is counted. One that runs out of steps may have up to 50 meV left. The size correction (after Kumagai and Oba) uses a static permittivity of 4.6 to 7.7 by axis.", "Only the nearest neighbours are listed, so longer bonds may be left out.", "In our tests on nine oxides of Zn, Cd or main-group metals, DD-RSH-CAM's gap was always wider than the measured one, by 0.7 eV on average. So this gap may be too wide, and levels may lie nearer one edge or both than is given.", "The remaining notes are on the crystal's structure and ground state.", "The gap in r²SCAN is typically 20 to 30% too narrow, by our tests."], "caution": "Some of these results are doubtful; see the notes after them.", "values": {"host_band_gap_eV": 9.03, "stable_charges": [0, -1], "further_charges_may_be_stable": true, "transition_levels": [{"charges": "0/-1", "above_valence_band_eV": 3.14, "below_conduction_band_eV": 5.88}]}, "structure": {"cell": {"a": 3.305, "b": 5.292, "c": 9.531}, "sites": [["Li", "2a", 0, 0.1668, 0], ["Zn", "2a", 0, 0.4295, 0.338], ["H", "2a", 0, 0.6283, 0.029], ["C", "2a", 0, 0.9413, 0.2715], ["O", "2a", 0, 0.1485, 0.1996], ["O", "2a", 0, 0.5258, 0.9436], ["O", "2a", 0, 0.728, 0.2079], ["O", "2a", 0, 0.9549, 0.4061]], "relaxed_in": "r²SCAN", "starting_structure": "a calculated one from the Open Quantum Materials Database"}, "ground_state": {"method": "r²SCAN", "program": "our DFT code", "energy_above_hull_meV_per_atom": 0, "magnetic_order": "none"}, "notes_on_the_results": {"notes": ["VASP then ran DD-RSH-CAM on three of the defect's structures and on the perfect cell, with the atoms held. Those are the states that were stable in r²SCAN or might become so, and the hybrid hasn't tested any other charge. The valence-band top is the perfect cell's highest level, moved by r²SCAN's step from its k-point to the true top, and the gap of 9.0 eV is DD-RSH-CAM's by our DFT code. DD-RSH-CAM's share of exact exchange falls from 100% at short range to 40% at long range, which is the inverse of the crystal's electronic permittivity, and is half way between at 0.3 Å.", "As the Fermi level rises through the gap, the defect's charge goes from 0 to −1. (0/−1) lies 3.14 eV above the valence-band top and 5.88 eV below the conduction-band bottom. No positive state was found to be stable in the gap (but no starting structure put a second hole into the first one's distortion).", "Counting from the valence-band top, the study from r²SCAN's energies, in HSE06's gap of 5.9 eV, has (0/−1) at 2.16 eV. That puts (0/−1) 3.77 eV below HSE06's conduction-band bottom. That study's energy at a charge of 0 isn't plain r²SCAN's, whose self-interaction tends to spread a carrier. The trapped hole's energy is taken from its orbital, as calculated in the same structure without that carrier.", "At a charge of −1, it has 4 O at 1.94 to 2.00 Å, where Zn had 4 O at 1.95 to 2.01 Å. At a charge of 0, with one unpaired electron and 76% of the atoms' spin on one O, it has 4 O at 1.90 to 2.10 Å, where Zn had 4 O at 1.95 to 2.01 Å.", "At a charge of 0, DD-RSH-CAM leaves a force of 3.1 eV/Å, net of any in the perfect cell, on an atom, so that state might gain up to some tenths of an eV by relaxing. With self-interaction taken out, the study in r²SCAN traps a hole 2.16 eV from the valence-band top, at a charge of 0. Methods can differ by half an eV or more on such a carrier, even on one structure."], "on_the_method": {"known_error": "This sort of defect wasn't checked systematically, but donors' levels deeper than 0.1 eV were 0.4 eV from measured ones on average, and anion vacancies' 0.2 eV."}}, "run_times": {"this_property": ["Our DFT code, r²SCAN DFPT permittivity and Born charges with their ground state (16 atoms, 60 k-points, further k-points of its own for the field's response): 11 s on 16 vCPUs (AMD EPYC).", "Our DFT code, RPA@r²SCAN dielectric matrix at one q-point with its ground state (16 atoms, 4 k-points, 695 empty bands, 150 eV screening cutoff): 10 s on 16 vCPUs (AMD EPYC).", "Our DFT code, DD-RSH-CAM single point (16 atoms, 30 k-points): 24 s on 16 vCPUs (AMD EPYC).", "Our DFT code, DD-RSH-CAM's screened stand-in single point with band energies (16 atoms, 30 k-points, bands at 3 k-points): 45 s on 16 vCPUs (Intel Xeon).", "Our DFT code, r²SCAN single point (16 atoms, 60 k-points): 9 s on 4 vCPUs (Intel Xeon).", "Our DFT code, HSE06 single point with band energies (16 atoms, 30 k-points, bands at 3 k-points): 36 s on 16 vCPUs (AMD EPYC).", "Our DFT code, r²SCAN single point with band energies (16 atoms, 150 k-points, bands at 4 k-points): 14 s on 4 vCPUs (Intel Xeon).", "Our DFT code, r²SCAN DFPT Γ-point phonons, permittivity and Born charges with their ground state (16 atoms, 60 k-points, further k-points of its own for the field's response): 35 s on 16 vCPUs (AMD EPYC).", "pydefect, finite-size charge corrections, 18 runs: 2 to 5 s each on 4 vCPUs, summing to 52 s.", "Its runs, timed or not, include those on the perfect crystal, and the semilocal search for the defect's structures."]}}